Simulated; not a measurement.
{"material": "amorphous Ta₀.₉Y₀.₁O₂.₄ on GaN", "family": "amorphous insulators on GaN and silicon carbide", "design": {"channel": "GaN", "host": "Ta", "guest": "Y", "share": 0.1, "nitrogen": 0}, "what": "band alignment of amorphous Ta₀.₉Y₀.₁O₂.₄ on GaN(0001)", "method": "The line-up is the mean of 10 stacks in r²SCAN, and the insulator's edges are the median of 6 vibrating cells in dielectric-dependent PBE0. All were quenched with the learned potential PET-MAD. The channel's edges are HSE06's, with spin–orbit coupling. The code is our DFT code, but for the channel's lattice and spin–orbit shift and the permittivity, which are VASP's. The interfaces are abrupt, with no interlayer. A stack has a gap if r²SCAN gives it over 0.3 eV at its one k-point. The others are averaged in, and the barriers are unsound if they are the majority. The optical permittivity is from r²SCAN in VASP.", "check_against_measurements": {"summary": "Barriers for holes were compared with 18 photoemission values from three groups, mostly of simple oxides on GaN. A change of insulator within one group's values was 0.63 eV off, against 1.03 eV for predicting no change, but among the metal oxides alone it was hardly better than predicting no change. Barriers for electrons failed the same check (1.6 eV off, no better than no change), and oxynitrides, the interface's own dipole and the other properties are unchecked.", "properties": {"barrier for holes": {"bar": "missed, with an error in a change of 0.63 eV, where 0.5 was allowed and predicting no change gives 1.03", "least_change_taken_as_resolved": "0.65 eV"}}, "failed": {"barrier for electrons": "an error in a change of 1.63 eV, against a bar of 0.50 and 1.60 for predicting no change"}}, "known_limit": "Against 12 measured cases on GaN and SiC, ten of this method's conduction edges were within about 0.8 eV, as often high as low. MgO's was about 3 eV too low, and that of an oxide of Al and Ti 1.5 eV too high. So a change in the barrier for electrons between insulators was no better than predicting none.", "caveats": ["By our own rule, a cell is partly crystallised if its cations' strongest Bragg peak is over half a perfect crystal's. Glassy ones have 0.15 to 0.4 of it, and some lie between.", "The hybrid's gaps of these glasses can miss those of real films by about 2 eV either way. Silica's is 9.9 eV against a measured 8.9 (Afanas'ev and Stesmans, 2000), and MgO's barriers on GaN are 2.3 eV for holes and 0.1 for electrons, against a measured 1.2 and 2.8 (Supardan and colleagues, 2019)."], "against_photoemission": "This very pair wasn't compared. In the check's Ta₂O₅ on GaN, the insulator's conduction edge over the channel's valence edge is 0.78 eV above one group's measured value, and the barrier for holes is 0.44 eV above one group's measured value. This design may miss by another amount.", "percent_of_stacks_with_a_gap": 100.0, "channel_gap_ev": 3.154, "values": {"electron_barrier_ev": 1.217, "hole_barrier_ev": 1.196, "insulator_gap_ev": 5.567, "density_g_cm3": 6.739, "optical_permittivity": 3.886}, "standard_errors_of_sampling": {"electron_barrier_ev": 0.097, "hole_barrier_ev": 0.064, "insulator_gap_ev": 0.091, "density_g_cm3": 0.034, "optical_permittivity": 0.035}, "partly_crystallised_but_counted_with_the_rest": {"stacks": "0 of 10", "cells_of_the_glass": "0 of 6"}, "definitions": "The barrier for holes is the channel's valence edge less the insulator's, and that for electrons is the insulator's conduction edge less the channel's. By our own rule, the glass's valence edge passes over one filled level for every 20 anions, which in oxides usually puts it 0.2 to 0.7 eV under the highest, and with nitrogen can put it further. Its conduction edge passes over up to as many empty levels that are spread over fewer than ten atoms.", "run_times": ["r²SCAN and HSE06 on the channel's crystal in our DFT code (4 atoms): 11 s on 16 vCPUs (Intel Xeon).", "melt, quench and vibrations of the glass with PET-MAD, 6 runs (102 atoms): 2,096 to 2,597 s each on 4 vCPUs (AMD EPYC).", "r²SCAN relaxation of the glass in our DFT code, 6 runs (102 atoms): 348 to 755 s each on 16 vCPUs (AMD EPYC).", "levels of the glass in our DFT code, once with HSE06 and twice with dielectric-dependent PBE0, 6 runs (102 atoms): 241 to 563 s each on 16 vCPUs (AMD EPYC).", "melt and quench of the insulator on the channel with PET-MAD, 10 runs (279 atoms): 862 to 1,894 s each on 16 vCPUs (AMD EPYC, Intel Xeon).", "r²SCAN relaxation of the stack in our DFT code, 10 runs (369 atoms): 432 to 1,360 s each on 16 vCPUs (AMD EPYC, Intel Xeon)."]}